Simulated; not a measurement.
{"formula": "SrCaAl2Si2N6", "space_group": "P1", "property": "Raman spectrum", "method": {"name": "harmonic modes at Γ, from force constants, Born charges and Raman tensors by perturbation theory in r²SCAN, with Placzek's formula for a powder's areas at 532 nm and 300 K, off resonance", "program": "The DFT code, with our own scripts for the modes, their symmetries and their areas", "known_error": "In our tests on 40 insulators, half of 110 measured Raman lines were met within 1.4%, and nine in ten within 7%; the line of largest area was the one that is measured strongest in 8 of 10 crystals (whose spectra we took from memory), and no efficiency was set against a measured one."}, "notes": ["Strongest means of largest area. Widths aren't calculated, and a narrow line may stand taller.", "Only a few kinds of bond are examined in naming a mode's motion, so it may also stretch others.", "Stability away from Γ wasn't calculated.", "The remaining notes are on the crystal's structure and ground state.", "The gap in r²SCAN is typically 20 to 30% too narrow, by our tests."], "structure": {"cell": {"a": 5.109, "b": 5.681, "c": 5.717, "alpha": 119.87, "beta": 90.1, "gamma": 90.16}, "sites": [["Sr", "1a", 0, 0, 0], ["Ca", "1a", 0.4976, 0.6258, 0.6131], ["Al", "1a", 0.0228, 0.3047, 0.6474], ["Al", "1a", 0.525, 0.3474, 0.9887], ["Si", "1a", 0.0177, 0.6563, 0.2974], ["Si", "1a", 0.5205, 0.994, 0.3427], ["N", "1a", 0.3559, 0.683, 0.2365], ["N", "1a", 0.3806, 0.23, 0.6487], ["N", "1a", 0.4995, 0.084, 0.0949], ["N", "1a", 0.8534, 0.9676, 0.419], ["N", "1a", 0.8781, 0.4379, 0.9872], ["N", "1a", 0.991, 0.5526, 0.5306]], "relaxed_in": "r²SCAN", "starting_structure": "a calculated one from the Materials Project"}, "values": {"lines_allowed_by_symmetry": 33, "strongest_line_cm-1": 288, "strongest_line_percent_of_area": 20, "strongest_line_efficiency_1e-9_per_cm_per_sr": 28, "total_efficiency_1e-9_per_cm_per_sr": 140, "lines": [{"frequency_cm-1": 143, "symmetry": "A", "area_percent_of_strongest": 6, "kinetic_energy_and_motion": "Sr 55%, Ca 28%"}, {"frequency_cm-1": 145, "symmetry": "A", "area_percent_of_strongest": 29, "kinetic_energy_and_motion": "Ca 71%, N 17%"}, {"frequency_cm-1": 159, "symmetry": "A", "area_percent_of_strongest": 13, "kinetic_energy_and_motion": "Sr 61%, N 18%"}, {"frequency_cm-1": 186, "symmetry": "A", "area_percent_of_strongest": 26, "kinetic_energy_and_motion": "Sr 68%"}, {"frequency_cm-1": 202, "symmetry": "A", "area_percent_of_strongest": 20, "kinetic_energy_and_motion": "Ca 82%"}, {"frequency_cm-1": 246, "symmetry": "A", "area_percent_of_strongest": 46, "kinetic_energy_and_motion": "N 49%, Al 21%, Si 16%"}, {"frequency_cm-1": 247, "symmetry": "A", "area_percent_of_strongest": 19, "kinetic_energy_and_motion": "Ca 42%, N 27%"}, {"frequency_cm-1": 288, "symmetry": "A", "area_percent_of_strongest": 100, "kinetic_energy_and_motion": "N 82%"}, {"frequency_cm-1": 298, "symmetry": "A", "area_percent_of_strongest": 10, "kinetic_energy_and_motion": "N 89%"}, {"frequency_cm-1": 326, "symmetry": "A", "area_percent_of_strongest": 6, "kinetic_energy_and_motion": "N 37%, Al 31%, Si 20%"}, {"frequency_cm-1": 373, "symmetry": "A", "area_percent_of_strongest": 15, "kinetic_energy_and_motion": "N 68%, Al 25%"}, {"frequency_cm-1": 392, "symmetry": "A", "area_percent_of_strongest": 4, "kinetic_energy_and_motion": "Al 43%, N 35%, Si 22%"}, {"frequency_cm-1": 401, "symmetry": "A", "area_percent_of_strongest": 5, "kinetic_energy_and_motion": "N 47%, Al 27%, Si 25%"}, {"frequency_cm-1": 410, "symmetry": "A", "area_percent_of_strongest": 15, "kinetic_energy_and_motion": "N 49%, Al 34%, Si 17%"}, {"frequency_cm-1": 427, "symmetry": "A", "area_percent_of_strongest": 18, "kinetic_energy_and_motion": "N 55%, Al 28%, Si 16%"}, {"frequency_cm-1": 434, "symmetry": "A", "area_percent_of_strongest": 19, "kinetic_energy_and_motion": "N 64%, Al 26%"}, {"frequency_cm-1": 487, "symmetry": "A", "area_percent_of_strongest": 19, "kinetic_energy_and_motion": "N 66%, Al 26%"}, {"frequency_cm-1": 493, "symmetry": "A", "area_percent_of_strongest": 13, "kinetic_energy_and_motion": "N 67%, Al 25%"}, {"frequency_cm-1": 525, "symmetry": "A", "area_percent_of_strongest": 8, "kinetic_energy_and_motion": "Al 57%, Si 27%, N 16%"}, {"frequency_cm-1": 545, "symmetry": "A", "area_percent_of_strongest": 24, "kinetic_energy_and_motion": "Si 48%, N 27%, Al 25%"}, {"frequency_cm-1": 579, "symmetry": "A", "area_percent_of_strongest": 4, "kinetic_energy_and_motion": "Si 44%, N 34%, Al 22%"}, {"frequency_cm-1": 603, "symmetry": "A", "area_percent_of_strongest": 12, "kinetic_energy_and_motion": "Si 45%, Al 38%, N 17%"}, {"frequency_cm-1": 620, "symmetry": "A", "area_percent_of_strongest": 5, "kinetic_energy_and_motion": "Si 53%, Al 28%, N 18%"}, {"frequency_cm-1": 683, "symmetry": "A", "area_percent_of_strongest": 6, "kinetic_energy_and_motion": "N 78%, Si 16%; stretches Si–N"}, {"frequency_cm-1": 717, "symmetry": "A", "area_percent_of_strongest": 4, "kinetic_energy_and_motion": "N 77%"}, {"frequency_cm-1": 724, "symmetry": "A", "area_percent_of_strongest": 6, "kinetic_energy_and_motion": "N 75%, Al 19%"}, {"frequency_cm-1": 771, "symmetry": "A", "area_percent_of_strongest": 3, "kinetic_energy_and_motion": "N 74%, Si 23%; stretches Si–N"}, {"frequency_cm-1": 831, "symmetry": "A", "area_percent_of_strongest": 9, "kinetic_energy_and_motion": "N 84%; stretches Si–N"}, {"frequency_cm-1": 839, "symmetry": "A", "area_percent_of_strongest": 4, "kinetic_energy_and_motion": "N 85%; stretches Si–N"}, {"frequency_cm-1": 856, "symmetry": "A", "area_percent_of_strongest": 7, "kinetic_energy_and_motion": "N 78%, Si 21%; stretches Si–N"}, {"frequency_cm-1": 896, "symmetry": "A", "area_percent_of_strongest": 7, "kinetic_energy_and_motion": "N 86%; stretches Si–N"}, {"frequency_cm-1": 898, "symmetry": "A", "area_percent_of_strongest": 6, "kinetic_energy_and_motion": "N 87%; stretches Si–N"}, {"frequency_cm-1": 964, "symmetry": "A", "area_percent_of_strongest": 3, "kinetic_energy_and_motion": "N 88%; stretches Si–N"}], "optical_modes_by_where_symmetry_allows_them": {"Raman and infrared": "33A"}, "mean_electronic_permittivity": 4.48}, "ground_state": {"method": "r²SCAN", "program": "dft", "energy_above_hull_meV_per_atom": 12, "magnetic_order": "none"}, "notes_on_the_results": {"notes": ["In the vibration at 288 cm⁻¹, with the largest move of an atom taken as 0.1 Å, the first-order changes of length include −0.09 to +0.09 Å for Ca–N (2.43 to 2.69 Å long, and changing most at 2.56) and −0.03 to +0.06 Å for Sr–N (2.60 to 3.09 Å long, and changing most at 2.60).", "For the three strongest lines, the sites with at least 15% of the kinetic energy are: N6 (31%) in the A line at 288 cm⁻¹; N6 (19%) in the A line at 246 cm⁻¹; Ca (71%) in the A line at 145 cm⁻¹. An element's sites are numbered in the structure's order.", "Polar modes are given at their transverse frequencies, with only the Raman area that is scattered within about 15 cm⁻¹ of those. Their longitudinal and oblique waves scatter at other frequencies, up to 1043 cm⁻¹, and are left out of the lines, the total and the shares."]}, "run_times": {"this_property": ["r²SCAN DFPT Γ-point phonons, permittivity and Born charges with their ground state (12 atoms, 64 k-points, further k-points of its own for the field's response): 43 s on 16 vCPUs (AMD EPYC).", "r²SCAN DFPT Raman tensors and χ⁽²⁾ with their ground state (12 atoms, 3×3×3 k-mesh, 80-point k-mesh for the density and further k-points of its own for the field's response): 87 s on 16 vCPUs (Intel Xeon).", "Together these used 35 vCPU-minutes."]}}